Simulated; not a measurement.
{"formula": "YUSi2O8", "space_group": "I-4m2", "property": "electric field gradients and quadrupole couplings", "method": {"name": "r²SCAN+U (U = 1 eV on uranium)", "program": "our DFT code", "known_error": "In our tests on 74 crystals, none a known magnet or with a U, 83 quadrupole couplings lay typically 10% from the measured ones, but small ones can be far off, and in four salts with nearly degenerate d orbitals Fe's Mössbauer splittings were mostly 1.6 to 3 times too large."}, "notes": ["The gradients are for atoms at rest. Vzz is the tensor's principal value of largest size. A coupling is the size of eQVzz/h, for the isotope's tabulated quadrupole moment Q (Stone, IAEA, INDC(NDS)-0833, 2021). A site's number counts its element's sites in the structure's order.", "Spin–orbit coupling is left out, which can move the gradients at and beside U. In our tests it moved some heavy elements' by next to nothing, and Bi's in Bi₂Se₃ by over half.", "The gradients are those of the magnetic state, whose order, uneven filling of the orbitals or slight distortion can give a site a gradient or an asymmetry that the structure's symmetry forbids. Where it makes a site's atoms differ, the largest is given. An NQR line leaves out the hyperfine field of that order, which would split it.", "The remaining notes are on the crystal's structure and ground state.", "The ground state's moments on uranium are the spins alone, without the orbital moments that spin–orbit coupling brings. The real moments on uranium, and their order, may be quite different, or they may vanish.", "In our tests on UO₂, CeO₂ and CeF₃, the gap in r²SCAN+U was about 1 to 3 eV too narrow (against the measured gaps in Chen and Kaltsoyannis, J. Phys. Chem. C 126, 11426, 2022; Lukens et al., Chemical Science, 2023; and Itoh et al., Journal of Luminescence, 2009).", "With spin–orbit coupling a gap in r²SCAN+U is usually too narrow, so it needn't be nearer the real one than the gap without.", "r²SCAN+U can choose the wrong magnetic order, or give one to a crystal that really has none."], "caution": "Some of these results are doubtful; see the notes after them.", "values": {"sites": {"Y": {"Vzz_1e21_V_per_m2": 3.5, "asymmetry": 0.0}, "U": {"Vzz_1e21_V_per_m2": null}, "Si1": {"Vzz_1e21_V_per_m2": -1.49, "asymmetry": 0.0}, "Si2": {"Vzz_1e21_V_per_m2": -2.43, "asymmetry": 0.0}, "O1": {"Vzz_1e21_V_per_m2": 5.58, "asymmetry": 0.29, "Vzz_axis": "towards a neighbouring Si", "isotope": "17O", "quadrupole_coupling_size_MHz": 3.46, "highest_NQR_line_MHz": 1.02}, "O2": {"Vzz_1e21_V_per_m2": 3.92, "asymmetry": 0.82, "Vzz_axis": "at 18° to its shortest bond (to Si)", "isotope": "17O", "quadrupole_coupling_size_MHz": 2.42, "highest_NQR_line_MHz": 0.661}}}, "structure": {"cell": {"a": 6.882, "c": 6.164}, "sites": [["Y", "2a", 0, 0, 0], ["U", "2c", 0, 0.5, 0.25], ["Si", "2b", 0, 0, 0.5], ["Si", "2d", 0, 0.5, 0.75], ["O", "8i", 0.1839, 0, 0.668], ["O", "8i", 0.3224, 0, 0.0759]], "relaxed_in": "r²SCAN+U (U = 1 eV on uranium)", "starting_structure": "a calculated one from the Alexandria database"}, "ground_state": {"method": "r²SCAN+U", "program": "our DFT code", "energy_above_hull_meV_per_atom": 10, "magnetic_order": "antiferromagnetic", "kind_of_order_is_decided_in_this_method": false}, "repeats": [{"of": "a calculation of field gradients", "report": ["Where the record gives no value, any figure that this repeat has for it isn't a value either.", "Electric field gradients at O, by VASP in r²SCAN+U, for the crystal at rest. Vzz is the tensor's principal value of largest size, in 10²¹ V/m², and η its asymmetry. C_Q is the size of eQVzz/h, for ¹⁷O, which has spin 5/2 and Q = −25.6 mb. Every atom is held where it was in our DFT code's calculation of the field gradients.", "O1: Vzz = +5.60 towards a neighbouring Si and η = 0.28, so ¹⁷O has C_Q = 3.46 MHz and its highest NQR line at 1.02 MHz.", "O2: Vzz = +3.97 at 18° to its shortest bond (to Si) and η = 0.80, so ¹⁷O has C_Q = 2.46 MHz and its highest NQR line at 0.672 MHz.", "Of these sites O1 counts, since its gradient is the largest.", "Vzz at other sites: Y +3.37, U −9.44, Si1 −1.66, Si2 −2.63. Vzz at U is unsure, since the f shell may be partly filled, and this calculation can't be relied on for which of its orbitals are filled.", "Spin–orbit coupling is left out, which can move the gradients at and beside U.", "VASP can't search for the lowest filling of the f orbitals, so it was started from the one that our DFT code found, and kept that.", "In our tests in r²SCAN, gradients of over 10²¹ V/m² differed between the two codes by 2.5% in the median, and by 14% or more at one site in ten.", "The number of sites follows from the structure, which the repeat holds, so it isn't checked."], "run_times": {"this_calculation": ["Our DFT code, r²SCAN+U single point, 3 runs (24 atoms, spin-polarised): from 23 s (18 k-points, light settings) to 75 s (32 k-points) on 4 vCPUs (Intel Xeon), summing to 2.5 min.", "Our DFT code, r²SCAN+U single point (24 atoms, 128 k-points, spin-polarised): 79 s on 16 vCPUs (Intel Xeon).", "Our DFT code, r²SCAN+U search for the lowest filling of the orbitals, 2 runs (24 atoms, 16 k-points, spin-polarised, light settings): 16 to 49 s each on 4 vCPUs (Intel Xeon)."]}}], "notes_on_the_results": {"notes": ["In 10²¹ V/m², Vzz comes out as −8.07 (asymmetry 0.00) at U. That isn't given as a value, since the f shell may be partly filled, and this calculation can't be relied on for which of its orbitals are filled.", "By Löwdin's projections, O1's p orbital along the axis of Vzz holds 1.58 electrons, and the two across it 1.72 each on average; O2's p orbital along the axis of Vzz holds 1.62 electrons, and the two across it 1.72 each on average. These counts move charge from anions to cations, so they compare only between sites with like neighbours, and to about 0.03 electron. In our tests an imbalance of under 0.2 electron followed the gradient poorly.", "Where the asymmetry is near 1, Vzz's sign and axis say little.", "The remaining notes are on the crystal's structure and ground state.", "The magnetic order is undecided, since the lowest states are too close to rank with confidence.", "The gap depends on the order: in r²SCAN+U and on the same k-points, another state, with a net moment of 1.0 μB per formula unit, has a gap that is 0.15 eV narrower.", "The electrons with a U may settle in several states, and this is the lowest that a search found in this cell."]}, "run_times": {"this_property": ["Our DFT code, r²SCAN+U single point with electric field gradients (24 atoms, 128 k-points, spin-polarised): 64 s on 16 vCPUs (Intel Xeon).", "Our DFT code, r²SCAN+U single point (24 atoms, 128 k-points, spin-polarised): 71 s on 16 vCPUs (Intel Xeon).", "Together these used 36 vCPU-minutes."]}}